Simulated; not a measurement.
{"formula": "Ga7AlSb8", "space_group": "F-43m", "property": "a calculation that gave no result", "of": {"calculation": "a search for hops in a learned potential", "settings": {"ion": "Sb", "by": "interstitial"}}, "method": {"name": "a search for hops in a learned potential, for the crystal as relaxed in r²SCAN+rVV10", "program": "UPET 0.3.1, and the DFT code"}, "notes": ["The remaining notes are on the crystal's structure and ground state.", "Without spin–orbit coupling, a narrow gap in r²SCAN+rVV10 of a compound of Sb, Te, Hg or Tl can be too wide as well as too narrow.", "With spin–orbit coupling a gap in r²SCAN+rVV10 is usually too narrow, so it needn't be nearer the real one than the gap without."], "caution": "Some of these results are doubtful; see the notes after them.", "structure": {"cell": {"a": 12.222}, "sites": [["Ga", "4a", 0, 0, 0], ["Ga", "24g", 0.0002, 0.25, 0.25], ["Al", "4b", 0.5, 0.5, 0.5], ["Sb", "16e", 0.3746, 0.3746, 0.3746], ["Sb", "16e", 0.875, 0.875, 0.875]], "relaxed_in": "r²SCAN+rVV10", "starting_structure": "an ordered model of a disordered alloy, made by putting other elements into a structure from the Materials Project or the Crystallography Open Database and relaxing it with the learned potential PET-OMat"}, "ground_state": {"method": "r²SCAN+rVV10", "program": "dft", "energy_above_hull_meV_per_atom": 1, "magnetic_order": "none"}, "notes_on_the_results": {"notes": ["No barrier is given for interstitial Sb, since the learned potential PET-MAD lets the extra Sb bond to another, as a neutral atom would and an ion wouldn't, so it may have missed the ion's own hops. So DFT had no sound path to calculate. The search ran in the learned potential PET-MAD, in a supercell of 64 atoms that repeats every 12.2 Å, with the crystal's lattice held. The interstitial and its saddles were then relaxed again in a cell of 256 atoms (21.2 Å), whose energies are given. The potential has no notion of charge. The interstitial can rest in several forms. Form A is a pair of Sb atoms 2.76 Å apart that share one Sb1 site. Form B, which is 0.11 eV higher, is a pair of Sb atoms 2.75 Å apart that share one Sb2 site. Form C, which is 0.27 eV higher, is a pair of Sb atoms 2.74 Å apart that share one Sb1 site. Form D, which is 0.31 eV higher, is at (0.13, 0.13, 0.63), with 1 Al at 2.83 Å and 3 Ga at 2.84 Å. Energies are counted from the interstitial's lowest form. The interstitial's lowest hops are one from form A to form A, of 2.27 Å along ⟨110⟩, with its saddle at 0.40 eV; one from form B to form D, in which 2 atoms move together, by 2.30 and 1.51 Å, at 0.44 eV; one from form A to form D, in which 2 atoms move together, by 2.43 and 1.51 Å, at 0.49 eV; one from form B to form D, in which 2 atoms move together, by 2.70 and 1.51 Å, at 0.50 eV; one from form B to form B, of 2.28 Å along ⟨110⟩, at 0.50 eV. Of 26 candidate hops, 19 were followed to a saddle. As the potential relaxes them, without DFT, the hops that it followed to a saddle cross the crystal in all three directions at 0.49 eV. That figure doesn't count as a value. Every barrier, place, length and energy here, but the perfect crystal's, comes from structures that the learned potential relaxed and DFT didn't. In the supercell the potential has 0.50 eV for the saddle that limits its own easiest path, and on the same structures, with no atom moved, a second potential, PET-OMat, has 0.34 eV.", "In hindsight, the atoms don't move in step in the hop whose moves are 2.70 and 1.51 Å, though they're said to move together. At the top of its path, at least one of them has under a third of the fastest one's pace, for the length of its move."]}, "run_times": {"this_calculation": ["The learned potential PET-MAD, relaxations and nudged elastic bands for an interstitial's hops (65 atoms, at least 19 paths, minima and saddles relaxed again with 257 atoms): 19 min on 16 vCPUs (Intel Xeon)."]}}